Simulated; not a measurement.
{"formula": "BaAl2Si2", "space_group": "Pnma", "property": "surface energy and work function", "of": {"face": "(1 0 0)", "termination": "half a plane of Ba, with Si at 1.05 Å beneath it as cut"}, "method": {"name": "r²SCAN on a slab", "program": "dft", "known_error": "In our r²SCAN tests, work functions were 0.2 eV too low on average and up to 0.7 (37 faces of 16 crystals), and five elements' mean surface energies within 21% of measurement; compounds' are untested."}, "notes": ["The surface stress is rough: in our test on one face of a metal, it went from 0.8 to 1.9 N/m with the mesh and the thickness.", "The cut leaves half of one plane on each side, and a face that ends in a whole plane can have very different values.", "The cut breaks 19.5 Ba–Al (3.38 to 3.84 Å), 15.2 Ba–Si (3.27 to 3.62 Å) and 4.3 Al–Si (2.57 Å) bonds per nm², for the two new faces together.", "The slab is bare and stoichiometric. A learned potential (PET-OMat) chose its cut and starting positions, from which r²SCAN relaxed it. A reconstruction may have been missed, and no other thickness was tried."], "values": {"surface_energy_J_per_m2": 0.87, "work_function_eV": 2.31, "tensile_surface_stress_averaged_over_directions_N_per_m": 0.6, "outer_atoms_move_out_from_slab_middle_A": {"Ba": {"least": -0.33, "greatest": -0.21}}}, "structure": {"cell": {"a": 10.156, "b": 4.234, "c": 10.898}, "sites": [["Ba", "4c", 0.2479, 0.25, 0.1751], ["Al", "4c", 0.0407, 0.25, 0.8824], ["Al", "4c", 0.1005, 0.25, 0.4528], ["Si", "4c", 0.3539, 0.25, 0.4589], ["Si", "4c", 0.477, 0.25, 0.844]], "relaxed_in": "r²SCAN", "starting_structure": "a measured one from the Crystallography Open Database", "slab": {"atoms": 80, "thickness_A": 20.3, "surface_cell": {"a": 8.47, "b": 10.9, "gamma": 90.0}}}, "ground_state": {"method": "r²SCAN", "program": "dft", "energy_above_hull_meV_per_atom": 0, "magnetic_order": "none"}, "run_times": {"this_property": ["The learned potential PET-OMat, first guess at the structure, which DFT may not use (20 atoms): 11 s on 4 vCPUs (AMD EPYC).", "The learned potential PET-OMat, screening and relaxations of candidate slabs, 3 runs (at most 112 atoms): from 48 s (1 face) to 2.9 min (12 faces) on 16 vCPUs, summing to 6.2 min.", "r²SCAN relaxation in a fixed cell, 4 runs (cell with vacuum): from 17 s (20 atoms, 36 k-points, 5 steps) to 2.2 min (80 atoms, 20 k-points, 7 steps) on 16 vCPUs (AMD EPYC), summing to 4.7 min.", "r²SCAN single point, 7 runs: from 20 s (20 atoms, 468 k-points) to 1.9 min (80 atoms, 35 k-points, cell with vacuum) on 16 vCPUs (AMD EPYC), summing to 6.0 min.", "Together these used 4.5 vCPU-hours.", "These runs were for 4 cuts of its faces together."]}}